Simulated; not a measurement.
{"formula": "Ca2InSn", "space_group": "P4/mmm", "property": "relaxed structure and formation energy", "method": {"name": "r²SCAN", "program": "dft", "known_error": "On alloys and other crystals with few anions or none in our tests, it missed measured formation enthalpies by 0.05 eV per atom and volumes by 1.5% on average. Its competing phases and elements may have used any of our builds. Put on one zero, their energies agreed within 0.13 meV per atom in nine of ten, but about one magnetic run in fifty ended in another state."}, "notes": ["A learned potential took the relaxation's first steps, and DFT finished it. No distortion of lower symmetry was looked for, except any that an order of spins or orbitals brings, so the crystal may be unstable against one.", "The values with spin–orbit coupling rest on a further run, with no atom moved. All the others leave it out.", "The hull is built from a list of measured and predicted phases of these elements, in the same method. Most of those were relaxed by a learned potential and then loosely by DFT, which in a few left the potential's cell as it was.", "The states at the Fermi level are averaged over about 0.1 eV.", "The formation energy is relative to fcc Ca, tetragonal In and grey Sn.", "r²SCAN puts grey tin, the reference for Sn, about 0.1 eV per atom too far below white tin, the metal (against the real difference in Mehl et al., arXiv:2010.07168). So a metal's formation energy can be about 0.1 eV too high for each Sn atom, as our fit to measured intermetallics also finds, with a wide scatter. That changes its energy above the hull only where elemental Sn is a competing phase."], "caution": "Some of these results are doubtful; see the notes after them.", "structure": {"cell": {"a": 3.884, "c": 7.514}, "sites": [["Ca", "2g", 0, 0, 0.2532], ["In", "1c", 0.5, 0.5, 0], ["Sn", "1d", 0.5, 0.5, 0.5]], "relaxed_in": "r²SCAN", "before_relaxation": {"source": "a calculated one from the Alexandria database", "space_group": "P4/mmm", "cell": {"a": 3.874, "c": 7.613}, "sites": [["Ca", "2g", 0, 0, 0.2513], ["In", "1c", 0.5, 0.5, 0], ["Sn", "1d", 0.5, 0.5, 0.5]]}}, "values": {"formation_energy_eV_per_atom": -0.615, "energy_above_hull_meV_per_atom": 82, "cohesive_energy_eV_per_atom": 3.07, "band_gap_eV": 0.0, "states_at_fermi_level_per_eV_per_atom": 0.45, "unenhanced_sommerfeld_coefficient_mJ_per_K2_per_mol_of_atoms": 1.06, "density_g_per_cm3": 4.6, "volume_Å3_per_atom": 28.34, "magnetic_order": "none", "formation_energy_with_spin_orbit_eV_per_atom": -0.618, "band_gap_with_spin_orbit_eV": 0.0, "states_at_fermi_level_with_spin_orbit_per_eV_per_atom": 0.45, "dimensions_of_bonding": 3, "is_polar": false, "nearest_neighbours_Å": {"Ca–Sn": 3.31, "Ca–In": 3.34}, "neighbours": {"Ca": "4 Sn at 3.31 Å, 4 In at 3.34 Å and 6 Ca (1 at 3.71, 1 at 3.80 and 4 at 3.88 Å)", "In": "8 Ca at 3.34 Å", "Sn": "8 Ca at 3.31 Å"}, "shortest_distances_of_other_pairs_Å": {"In–Sn": 3.76, "In–In": 3.88, "Sn–Sn": 3.88}, "lowest_mixture_of_other_formulas": [{"formula": "CaIn2", "space_group": "P6_3/mmc", "share_of_atoms": 0.375, "formation_energy_eV_per_atom": -0.594, "structure_is_from": "the Materials Project"}, {"formula": "Ca2Sn", "space_group": "Pnma", "share_of_atoms": 0.375, "formation_energy_eV_per_atom": -0.766, "structure_is_from": "the Materials Project"}, {"formula": "CaSn", "space_group": "Cmcm", "share_of_atoms": 0.25, "formation_energy_eV_per_atom": -0.75, "structure_is_from": "the Materials Project"}], "energy_above_that_mixture_meV_per_atom": 82}, "notes_on_the_results": {"notes": ["Another structure of this formula, one from Alexandria in space group P2_1/m, lies 64 meV per atom below the crystal. That structure has a formation energy of −0.680 eV per atom and 30.7 Å³ per atom, and is listed with 8 atoms in its primitive cell. On its own mesh of k-points, that structure's gap is zero in r²SCAN.", "No lower state came from starting with parallel or opposed spins."]}, "run_times": {"relaxation_and_ground_state": ["The learned potential PET-MAD, first guess at the structure, which DFT may not use (4 atoms): 9 s on 4 vCPUs (Intel Xeon).", "r²SCAN single point, 11 runs: from 3 s (4 atoms, 300 k-points, light settings) to 11 s (8 atoms, 192 k-points, spin-polarised, light settings) on 4 vCPUs (AMD EPYC), summing to 62 s.", "r²SCAN relaxation (4 atoms, 384 k-points, 5 steps): 9 s on 4 vCPUs (AMD EPYC).", "r²SCAN relaxation (4 atoms, 1,728 k-points, 5 steps): 6 s on 16 vCPUs (AMD EPYC).", "r²SCAN single point with band energies (4 atoms, 384 k-points, bands at 175 k-points): 5 s on 4 vCPUs (AMD EPYC).", "r²SCAN single point with density of states (4 atoms, 1,600 k-points): 10 s on 4 vCPUs (AMD EPYC).", "r²SCAN+SOC single point with density of states (4 atoms, 1,600 k-points): 9 s on 16 vCPUs (AMD EPYC).", "Together these used 10 vCPU-minutes."]}}